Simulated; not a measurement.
{"subject": "A step of wet etching: the Si–C bond of Si(OH)₂F–CH₃, attacked in water by F⁻, with 3 further water molecules", "context": "The cluster is a free molecule that stands for one site of a low-k organosilicate, with no lattice to hold it. The etchant is met in ammonium fluoride and buffered HF. Clusters and etchants are crossed systematically, so this needn't be a workable etch, and one step's rate isn't a film's etch rate.", "cluster_smiles": "O[Si:1](O)(F)[CH3:2]", "etchant_smiles": "[F-:3]", "numbered_atoms": "1 is the centre, 2 leaves it, and 3 or an atom like it attacks. Protons on N, O, S and halogens are free to move, so the names are of the starting forms.", "total_charge": -1, "method": {"search": "A learned potential (OrbMol-v2), with a correction for the solvent that we fitted to DFT, searched at random for the complexes, intermediates and saddles, with protons passing directly or by way of the other molecules. It kept only paths on which the named etchant breaks the named bond, though a water may bind the centre too, and which leave the cluster's other bonds whole. So an attack by another of the molecules, on another bond or on a capping group may be faster. Most of that search ran on a quicker network that we taught to copy the potential, which then refined the lowest. All structures are closed shells, so no path by way of radicals, or of the solid's own electrons and holes, was searched.", "structures_and_vibrations": "B3LYP-D4 in PySCF, in a C-PCM continuum of water with SMD's radii (but at least 2 Å for metals), then converged the lowest candidates, followed each saddle downhill to both its ends by relaxations in short steps, and gave the vibrations, by differences of its forces. Its basis is def2-SVP on H to F, and def2-TZVP on heavier atoms without the main groups' f functions, with diffuse functions on N, chalcogens and halogens. Every structure, vibration and energy here is from DFT or beyond. ", "energies": "Final energies are single points by PySCF, in the def2-TZVPD basis with density fitting, in SMD's continuum of water at 25 °C, with SMD18's radii for Br and I and at least 2 Å for each metal. Elements past Kr have def2's scalar-relativistic core potentials, and there is no other relativity, no spin–orbit coupling and no counterpoise correction. The second continuum is C-PCM, with 1.2 times the van der Waals radii (1.32 Å for H, and at least 2.4 Å for metals) and no surface tensions. The values in a vacuum are on the same structures. There most ions with two or more negative charges don't bind their last electrons, which only the basis holds in. CCSD(T) is a composite estimate of its basis limit in a vacuum, with ωB97M-V's solvation energy added: Hartree–Fock in quadruple zeta, MP2's correlation extrapolated from triple and quadruple zeta (both by PySCF), and Psi4's DLPNO-CCSD(T) less its local MP2 in triple zeta, with its normal cut-offs, but for a tight one on pairs and looser ones on triples. The bases are jun-cc-pV(n+d)Z for H, B to F and Al to Cl, cc-pwCVnZ for the d block, and aug-cc-pwCVnZ less its highest diffuse shell for the heavier p block, with core potentials from Cu on. The d block's outer cores and the heavier p block's d shells are correlated, and other cores are frozen. On 14 small reactions of ours, the local approximation was 0.014 eV (0.6% of their mean size) from canonical CCSD(T) on average, and at most 0.04 eV (3%), and bound every complex a little too weakly.", "charges_and_bond_orders": "Charges, Wiberg's bond orders (both in intrinsic atomic orbitals) and frontier levels are ωB97M-V's in SMD. Atoms are numbered by their lines in that point's own structure, and angles are in degrees.", "free_energies": "A free energy adds to each method's energy the zero-point and thermal terms of a rigid rotor and harmonic oscillator, with Grimme's free-rotor entropy for soft modes, at 1 mol/L. Each state is the lowest arrangement that was found for it, with no symmetry number or entropy of conformers, so values are for one bond. Changes of conformer and of hydrogen bonds, the moves of protons away from an intermediate's centre or within the reactants' and products' complexes, and a metal's uptake of water are all taken to be fast.", "barriers_and_rates": "The barrier is the largest rise in free energy along the path, from the separate reactants, their complex, or any intermediate that is reached before that rise's top. B3LYP-D4, with estimated thermal terms, judges which minima off the path are so reached. But where such a minimum seemed deep enough to raise the barrier, and its way in lay within about 30 kJ/mol of that top, ωB97M-V at 25 °C settles it for all methods. Every method's barrier is along the path that is lowest by ωB97M-V, which needn't be its own lowest. Rates are Eyring's, with no tunnelling or recrossing. The continuum is that of pure water at 25 °C at every temperature, which is a rough stand-in for a hot or concentrated bath, and its own entropy is counted in the energy. Bringing molecules together costs a gas's entropy here, so a barrier from the separate reactants probably grows too fast with temperature, by roughly 15 kJ/mol in 100 K, and these rates give no reliable activation energy."}, "known_errors": "These calculations missed their check against measurements, in every method. On 31 measured rates of molecules in water, ωB97M-V's barriers are 13 kJ/mol (17%) off on average, which is over a hundredfold in rate. It orders 49 of 53 clearly different pairs of molecules' rates rightly, but its differences are about as far off as the measured ones are large. Against 19 etch rates of Si, Ge and their compounds, each taken as one site's barrier, it's 27 kJ/mol (30%) off, and orders only 16 of 21 clear pairs rightly, so it doesn't predict selectivities. Its 22 activation energies are 30 kJ/mol (51%) too low on average. No molecule tested an oxidation, fluoride's attack on Si, or any bond of Si or Ge but Si–O, and nothing tested HfO₂, ZrO₂, a low-k film or any III–V compound but AlN. In our own tests, three new searches in place of the one, with an earlier and less thorough way of following them up, moved 102 barriers by 4 kJ/mol (6%) on average, 13 of them by over 10, and by at most 26. Converging and vibrating the structures again in a triple-zeta basis on every atom moved 21 smaller cases' barriers by 1.2 kJ/mol (1.4%) on average, and by at most 4. The forces leave out the grid's response. Adding it, on a finer grid, moved 34 structures' free energies by 0.3 kJ/mol on average (0.4% of a typical barrier), and by at most 3.", "separate_reactants": {"about": "The zero of every level is the cluster alone at 1 mol/L, and the etchant together with its waters at 1 mol/L, each in the continuum.", "cluster": {"centre": "Si2", "centre's_charge": 1.91, "centre's_neighbours": [{"atoms": "Si2–C1", "group": "CH₃, which leaves", "length_ang": 1.829, "bond_order": 0.83, "charge": -0.95}, {"atoms": "Si2–O3", "group": "OH", "length_ang": 1.637, "bond_order": 0.77, "charge": -0.91, "hydrogen_bonds_accepted": 0, "angle_from_the_leaving_atom": 110}, {"atoms": "Si2–O4", "group": "OH", "length_ang": 1.637, "bond_order": 0.77, "charge": -0.91, "hydrogen_bonds_accepted": 0, "angle_from_the_leaving_atom": 110}, {"atoms": "Si2–F5", "group": "F", "length_ang": 1.627, "bond_order": 0.61, "charge": -0.6, "hydrogen_bonds_accepted": 0, "angle_from_the_leaving_atom": 110}], "highest_filled_eV": -11.756, "lowest_empty_eV": 0.713}, "etchant_with_its_waters": {"molecules": "F⁻ + 3 H₂O", "highest_filled_eV": -11.043, "imaginary_modes_counted_as_real_per_cm": ["44i"]}}, "mechanism": "associative: the centre takes a new group, and the bond breaks afterwards", "lowest_path_found": [{"point": "the reactants' complex", "molecules": "SiCH₅O₂F + F⁻ + 3 H₂O", "free_energy_at_25_C_kJ_per_mol": {"ωB97M-V": 17.3, "PBE0-D3(BJ)": 12.8, "r²SCAN-D4": 6.7, "LC-ωPBE-D3(BJ)": 22.5, "CCSD(T)": 21.0, "ωB97M-V in C-PCM": 10.3}, "energy_without_thermal_terms_by_ωB97M-V_kJ_per_mol": -59.6, "centre": "Si2", "centre's_charge": 1.87, "centre's_neighbours": [{"atoms": "Si2–C5", "group": "CH₃, which leaves", "length_ang": 1.836, "bond_order": 0.82, "charge": -0.94}, {"atoms": "Si2–O1", "group": "OH", "length_ang": 1.626, "bond_order": 0.81, "charge": -0.96, "hydrogen_bonds_accepted": 0, "angle_from_the_leaving_atom": 112}, {"atoms": "Si2–O3", "group": "OH", "length_ang": 1.632, "bond_order": 0.79, "charge": -0.95, "hydrogen_bonds_accepted": 0, "angle_from_the_leaving_atom": 111}, {"atoms": "Si2–F4", "group": "F", "length_ang": 1.645, "bond_order": 0.58, "charge": -0.6, "hydrogen_bonds_accepted": 0, "angle_from_the_leaving_atom": 108}]}, {"point": "saddle 1", "what": "Between the two ends of its descents, Si2–F6 forms.", "unstable_mode_per_cm": "151i", "that_mode_mostly_changes": ["Si2–F6"], "free_energy_at_25_C_kJ_per_mol": {"ωB97M-V": 36.8, "PBE0-D3(BJ)": 42.4, "r²SCAN-D4": 31.9, "LC-ωPBE-D3(BJ)": 47.2, "CCSD(T)": 41.5, "ωB97M-V in C-PCM": 34.4}, "energy_without_thermal_terms_by_ωB97M-V_kJ_per_mol": -40.3, "centre": "Si2", "centre's_charge": 1.87, "centre's_neighbours": [{"atoms": "Si2–C5", "group": "CH₃, which leaves", "length_ang": 1.856, "bond_order": 0.78, "charge": -0.94}, {"atoms": "Si2–O1", "group": "OH", "length_ang": 1.643, "bond_order": 0.77, "charge": -0.93, "hydrogen_bonds_accepted": 0, "angle_from_the_leaving_atom": 118}, {"atoms": "Si2–O3", "group": "OH", "length_ang": 1.661, "bond_order": 0.73, "charge": -0.93, "hydrogen_bonds_accepted": 0, "angle_from_the_leaving_atom": 119}, {"atoms": "Si2–F4", "group": "F", "length_ang": 1.662, "bond_order": 0.55, "charge": -0.63, "hydrogen_bonds_accepted": 0, "angle_from_the_leaving_atom": 102}, {"atoms": "Si2–F6", "group": "F", "length_ang": 2.3, "bond_order": 0.17, "charge": -0.68, "hydrogen_bonds_accepted": 2, "angle_from_the_leaving_atom": 83}]}, {"point": "intermediate 1", "what": "an adduct", "molecules": "SiCH₅O₂F₂⁻ + 3 H₂O", "free_energy_at_25_C_kJ_per_mol": {"ωB97M-V": 21.4, "PBE0-D3(BJ)": 26.8, "r²SCAN-D4": 19.5, "LC-ωPBE-D3(BJ)": 31.4, "CCSD(T)": 21.0, "ωB97M-V in C-PCM": 15.0}, "energy_without_thermal_terms_by_ωB97M-V_kJ_per_mol": -56.6, "centre": "Si2", "centre's_charge": 1.86, "centre's_neighbours": [{"atoms": "Si2–C5", "group": "CH₃, which leaves", "length_ang": 1.872, "bond_order": 0.76, "charge": -0.94}, {"atoms": "Si2–O1", "group": "OH", "length_ang": 1.694, "bond_order": 0.68, "charge": -0.89, "hydrogen_bonds_accepted": 1, "angle_from_the_leaving_atom": 120}, {"atoms": "Si2–O3", "group": "OH", "length_ang": 1.697, "bond_order": 0.68, "charge": -0.88, "hydrogen_bonds_accepted": 1, "angle_from_the_leaving_atom": 120}, {"atoms": "Si2–F4", "group": "F", "length_ang": 1.745, "bond_order": 0.45, "charge": -0.64, "hydrogen_bonds_accepted": 1, "angle_from_the_leaving_atom": 94}, {"atoms": "Si2–F6", "group": "F", "length_ang": 1.764, "bond_order": 0.45, "charge": -0.68, "hydrogen_bonds_accepted": 0, "angle_from_the_leaving_atom": 92}]}, {"point": "saddle 2", "what": "Between the two ends of its descents, Si2–C5 breaks, H10 moves from O1 to O9 and H19 moves from O9 to C5.", "unstable_mode_per_cm": "904i", "that_mode_mostly_changes": ["C5–H19", "O9–H19"], "free_energy_at_25_C_kJ_per_mol": {"ωB97M-V": 172.5, "PBE0-D3(BJ)": 169.2, "r²SCAN-D4": 151.7, "LC-ωPBE-D3(BJ)": 188.3, "CCSD(T)": 176.7, "ωB97M-V in C-PCM": 162.7}, "energy_without_thermal_terms_by_ωB97M-V_kJ_per_mol": 105.0, "centre": "Si2", "centre's_charge": 1.96, "centre's_neighbours": [{"atoms": "Si2–C5", "group": "CH₃, which leaves", "length_ang": 2.576, "bond_order": 0.24, "charge": -0.98}, {"atoms": "Si2–O1", "group": "OH", "length_ang": 1.633, "bond_order": 0.78, "charge": -0.94, "hydrogen_bonds_accepted": 0, "angle_from_the_leaving_atom": 93}, {"atoms": "Si2–O3", "group": "OH", "length_ang": 1.63, "bond_order": 0.78, "charge": -0.93, "hydrogen_bonds_accepted": 0, "angle_from_the_leaving_atom": 87}, {"atoms": "Si2–F4", "group": "F", "length_ang": 1.627, "bond_order": 0.6, "charge": -0.59, "hydrogen_bonds_accepted": 0, "angle_from_the_leaving_atom": 76}, {"atoms": "Si2–F6", "group": "F", "length_ang": 1.661, "bond_order": 0.55, "charge": -0.63, "hydrogen_bonds_accepted": 0, "angle_from_the_leaving_atom": 168}], "other_changing_bonds": [{"atoms": "C5–H19", "length_ang": 1.513, "bond_order": 0.34}, {"atoms": "O9–H19", "length_ang": 1.145, "bond_order": 0.51}]}, {"point": "the products' complex", "molecules": "SiH₃O₃F₂⁻ + CH₄ + 2 H₂O", "free_energy_at_25_C_kJ_per_mol": {"ωB97M-V": -82.5, "PBE0-D3(BJ)": -69.8, "r²SCAN-D4": -86.5, "LC-ωPBE-D3(BJ)": -71.4, "CCSD(T)": -85.1, "ωB97M-V in C-PCM": -89.2}, "energy_without_thermal_terms_by_ωB97M-V_kJ_per_mol": -155.8, "centre": "Si2", "centre's_charge": 1.95, "centre's_neighbours": [{"atoms": "Si2–C5", "group": "CH₄, which leaves", "length_ang": 4.126, "bond_order": 0, "charge": -0.67}, {"atoms": "Si2–O1", "group": "OH", "length_ang": 1.687, "bond_order": 0.66, "charge": -0.89, "hydrogen_bonds_accepted": 1}, {"atoms": "Si2–O3", "group": "OH", "length_ang": 1.686, "bond_order": 0.67, "charge": -0.9, "hydrogen_bonds_accepted": 1}, {"atoms": "Si2–F4", "group": "F", "length_ang": 1.695, "bond_order": 0.49, "charge": -0.66, "hydrogen_bonds_accepted": 0}, {"atoms": "Si2–F6", "group": "F", "length_ang": 1.742, "bond_order": 0.47, "charge": -0.67, "hydrogen_bonds_accepted": 0}, {"atoms": "Si2–O8", "group": "OH", "length_ang": 1.676, "bond_order": 0.71, "charge": -0.93, "hydrogen_bonds_accepted": 0}]}], "barrier": {"at_25_C_kJ_per_mol": {"ωB97M-V": 172.5, "PBE0-D3(BJ)": 169.2, "r²SCAN-D4": 151.7, "LC-ωPBE-D3(BJ)": 188.3, "CCSD(T)": 176.7, "ωB97M-V in C-PCM": 162.7}, "range_over_the_methods_kJ_per_mol": 36.6, "that_range_as_percent_of_ωB97M-V's_barrier": 21, "by_ωB97M-V_it_runs": "from the separate reactants to saddle 2", "its_parts_by_ωB97M-V_kJ_per_mol": {"energy_in_a_vacuum": 29.5, "the_continuum": 75.5, "zero_point_energy": 5.0, "thermal_enthalpy": -7.2, "minus_T_times_entropy": 69.7}, "the_same_rise_by_the_structures'_B3LYP-D4_kJ_per_mol": 192.5}, "rates": [{"celsius": 25, "barrier_by_ωB97M-V_kJ_per_mol": 172.5, "log10_of_the_rate_per_second_with_1_mol_per_L_of_etchant": {"ωB97M-V": -17.4, "PBE0-D3(BJ)": -16.8, "r²SCAN-D4": -13.8, "LC-ωPBE-D3(BJ)": -20.2, "CCSD(T)": -18.2, "ωB97M-V in C-PCM": -15.7}, "log10_of_the_dilute_rate_constant_from_the_separate_reactants_by_ωB97M-V_L_per_mol_s": -17.4}, {"celsius": 80, "barrier_by_ωB97M-V_kJ_per_mol": 184.8, "log10_of_the_rate_per_second_with_1_mol_per_L_of_etchant": {"ωB97M-V": -14.5, "PBE0-D3(BJ)": -14.0, "r²SCAN-D4": -11.4, "LC-ωPBE-D3(BJ)": -16.8, "CCSD(T)": -15.1, "ωB97M-V in C-PCM": -13.0}}], "net_reaction": {"about": "That bond's reaction with the neutral reagent, between separate molecules in the continuum with no explicit water, each at 1 mol/L but for water, which is pure. Against eight measured equilibria, ωB97M-V's net reactions are 28 kJ/mol (109%) too favourable for the four in which HF replaces a borate's OH, and 6 (47%) off on average for the rest. Against the NBS tables (Wagman et al., J. Phys. Chem. Ref. Data 11, Suppl. 2, 1982), ωB97M-V in SMD hydrates a lone HF 14 kJ/mol (43%) too weakly, and a water 4 kJ/mol (16%) too strongly, which by itself makes the side with HF too high.", "smiles": "C[Si](O)(O)F + F >> C + O[Si](O)(F)F", "free_energy_at_25_C_kJ_per_mol": {"ωB97M-V": -122.6, "PBE0-D3(BJ)": -116.4, "r²SCAN-D4": -130.4, "LC-ωPBE-D3(BJ)": -116.3, "CCSD(T)": -126.2, "ωB97M-V in C-PCM": -128.7}, "energy_without_thermal_terms_by_ωB97M-V_kJ_per_mol": -120.8}, "starts_in_the_search": 8109, "series": ["Si–CH₃, with OH or F on the centre, in which what changes is the number of F groups on the centre", "Si(OH)₂F–CH₃ with each etchant"], "structures_ang": {"the separate cluster": ["C 1.199 0.832 0.061", "Si -0.300 -0.211 0.174", "O -0.021 -1.671 -0.510", "O -1.580 0.573 -0.477", "F -0.668 -0.489 1.735", "H 2.050 0.339 0.557", "H 1.465 1.008 -0.993", "H 1.029 1.806 0.545", "H -0.723 -2.337 -0.564", "H -2.451 0.149 -0.529"], "the reactants' complex": ["O -1.377 -0.200 1.454", "Si -1.572 -0.006 -0.148", "O -0.811 1.313 -0.736", "F -0.853 -1.302 -0.861", "C -3.344 -0.019 -0.629", "F 1.020 -0.054 2.226", "O 1.841 -1.775 0.429", "O 3.209 0.099 -1.049", "O 1.544 1.805 0.439", "H 2.933 0.027 -1.975", "H 0.077 1.556 -0.341", "H -3.826 -0.958 -0.315", "H -3.878 0.819 -0.153", "H -3.451 0.079 -1.720", "H -0.434 -0.146 1.827", "H 1.026 -1.938 -0.074", "H 2.749 -0.647 -0.586", "H 1.554 -1.160 1.160", "H 1.410 1.169 1.192", "H 2.186 1.337 -0.142"], "saddle 1": ["O 0.336 1.688 0.301", "Si -0.636 1.275 -0.958", "O 0.091 0.921 -2.409", "F -1.063 2.824 -1.380", "C -2.287 0.520 -0.573", "F 0.110 -0.872 -0.605", "O 2.683 -1.125 -0.278", "O 1.656 -0.009 2.098", "O -0.472 -1.812 1.741", "H 0.753 1.006 0.875", "H 0.422 0.009 -2.406", "H -2.265 -0.003 0.394", "H -3.069 1.294 -0.533", "H -2.568 -0.214 -1.344", "H 1.713 -1.036 -0.490", "H 3.124 -0.465 -0.833", "H 0.926 -0.660 2.193", "H 2.215 -0.399 1.390", "H -0.334 -1.481 0.810", "H -1.335 -1.460 2.006"], "intermediate 1": ["O 0.328 -0.821 1.673", "Si 1.120 0.112 0.501", "O 0.875 -0.236 -1.141", "F -0.303 1.119 0.434", "C 2.248 1.515 1.012", "F 2.457 -1.038 0.516", "O -1.359 -0.523 -2.680", "O -2.288 -1.715 1.267", "O -2.784 0.458 -0.495", "H 0.866 -1.571 1.965", "H 1.536 -0.856 -1.483", "H 2.739 1.273 1.969", "H 1.727 2.477 1.123", "H 3.052 1.641 0.268", "H -0.534 -0.390 -2.147", "H -1.287 0.105 -3.414", "H -2.612 -1.032 0.642", "H -1.363 -1.430 1.442", "H -2.460 0.101 -1.353", "H -1.959 0.810 -0.099"], "saddle 2": ["O 2.135 -1.067 -0.321", "Si 0.903 -1.276 -1.373", "O 0.057 -0.042 -2.020", "F 0.281 -2.778 -1.435", "C -0.863 -1.295 0.503", "F 1.860 -1.519 -2.709", "O -1.714 1.620 -0.830", "O 0.023 2.713 0.978", "O 0.975 0.287 1.567", "H 1.895 -0.603 0.524", "H -0.617 0.457 -1.493", "H -0.723 -2.260 1.023", "H -1.502 -0.670 1.159", "H -1.497 -1.492 -0.376", "H -2.383 1.161 -0.300", "H -1.132 2.070 -0.165", "H 0.724 3.200 0.519", "H 0.440 1.846 1.247", "H 0.217 -0.363 1.005", "H 0.920 0.011 2.495"], "the products' complex": ["O 1.466 -0.363 0.240", "Si 0.402 -1.608 0.642", "O -1.234 -1.430 0.277", "F 0.650 -2.285 -0.892", "C -0.640 2.381 0.797", "F 0.146 -0.900 2.213", "O 1.073 0.835 -2.197", "O 0.972 -3.018 1.347", "O -1.636 0.001 -2.120", "H 1.547 0.310 0.932", "H -1.735 -1.004 0.988", "H -1.346 1.539 0.815", "H -0.225 2.484 -0.215", "H 0.177 2.186 1.508", "H 1.587 0.342 -2.854", "H 1.276 0.396 -1.335", "H 0.972 -2.985 2.314", "H -1.160 3.308 1.080", "H -1.569 -0.527 -1.295", "H -0.721 0.336 -2.245"]}, "run_times": ["search by a learned potential (OrbMol-v2) plus a model of solvation, 2 runs (10 to 20 atoms): 170 to 1,325 s each on 16 vCPUs (AMD EPYC, Intel Xeon).", "convergence of saddles, with the descents to their ends, by B3LYP-D4 in C-PCM water, in PySCF, 2 runs (20 atoms): 380 to 505 s each on 8 vCPUs (AMD EPYC).", "relaxation of the lowest candidates by B3LYP-D4 in C-PCM water, in PySCF, 3 runs (20 atoms): 249 to 300 s each on 8 vCPUs (AMD EPYC).", "vibrations by B3LYP-D4 in C-PCM water, in PySCF, 5 runs (20 atoms): 272 to 353 s each on 16 vCPUs (AMD EPYC, Intel Xeon).", "search by a learned potential (OrbMol-v2) plus a model of solvation, 4 runs (2 to 10 atoms): 11 to 195 s each on 4 vCPUs (AMD EPYC).", "relaxation of the lowest candidates by B3LYP-D4 in C-PCM water, in PySCF, 5 runs (2 to 10 atoms): 12 to 149 s each on 4 vCPUs (AMD EPYC, Intel Xeon).", "vibrations by B3LYP-D4 in C-PCM water, in PySCF, 5 runs (2 to 10 atoms): 7 to 127 s each on 4 vCPUs (AMD EPYC, Intel Xeon).", "def2-TZVPD single points in PySCF, in four functionals in SMD water, and in ωB97M-V also in C-PCM and a vacuum, 10 runs (2 to 20 atoms): 11 to 510 s each on 4 vCPUs (AMD EPYC, Intel Xeon)."]}